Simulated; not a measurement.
{"formula": "La5AlGe2", "space_group": "I4/mcm", "property": "relaxed structure and formation energy", "method": {"name": "r²SCAN", "program": "dft", "known_error": "On alloys and other crystals with few anions or none in our tests, it missed measured formation enthalpies by 0.05 eV per atom and volumes by 1.5% on average. Its competing phases and elements may have used any of our builds. Put on one zero, their energies agreed within 0.13 meV per atom in nine of ten, but about one magnetic run in fifty ended in another state."}, "notes": ["A learned potential took the relaxation's first steps, and DFT finished it. No distortion of lower symmetry was looked for, except any that an order of spins or orbitals brings, so the crystal may be unstable against one.", "The states at the Fermi level are averaged over about 0.1 eV.", "A label such as La1 counts that element's sites, in the structure's order.", "The formation energy is relative to double hcp La, fcc Al and diamond Ge.", "Our list of phases has no other structure of this formula, so none was compared."], "structure": {"cell": {"a": 8.179, "c": 14.369}, "sites": [["La", "4c", 0, 0, 0], ["La", "16l", 0.1766, 0.6766, 0.1449], ["Al", "4a", 0, 0, 0.25], ["Ge", "8h", 0.3792, 0.8792, 0]], "relaxed_in": "r²SCAN", "before_relaxation": {"source": "a calculated one from the Alexandria database", "space_group": "I4/mcm", "cell": {"a": 8.152, "c": 14.341}, "sites": [["La", "4c", 0, 0, 0], ["La", "16l", 0.1769, 0.6769, 0.1451], ["Al", "4a", 0, 0, 0.25], ["Ge", "8h", 0.3795, 0.8795, 0]]}}, "values": {"formation_energy_eV_per_atom": -0.646, "energy_above_hull_meV_per_atom": 47, "cohesive_energy_eV_per_atom": 4.52, "band_gap_eV": 0.0, "states_at_fermi_level_per_eV_per_atom": 0.88, "unenhanced_sommerfeld_coefficient_mJ_per_K2_per_mol_of_atoms": 2.06, "density_g_per_cm3": 5.99, "volume_Å3_per_atom": 30.04, "magnetic_order": "antiferromagnetic", "kind_of_order_is_decided_in_this_method": true, "net_moment_μB_per_formula_unit": 0.0, "dimensions_of_bonding": 3, "is_polar": false, "nearest_neighbours_Å": {"Ge–Ge": 2.79, "La–Ge": 3.14, "La–Al": 3.37}, "neighbours": {"La1": "4 Ge at 3.26 Å, 2 Al at 3.59 Å and 8 La at 3.66 Å", "La2": "3 Ge (1 at 3.14 and 2 at 3.23 Å), 2 Al at 3.37 Å and 3 La (1 at 3.46 and 2 at 3.66 Å)", "Al": "10 La (8 at 3.37 and 2 at 3.59 Å)", "Ge": "1 Ge at 2.79 Å and 8 La (2 at 3.14, 4 at 3.23 and 2 at 3.26 Å)"}, "lowest_mixture_of_other_formulas": [{"formula": "La4Ge3", "space_group": "I-43d", "share_of_atoms": 0.583, "formation_energy_eV_per_atom": -0.974, "structure_is_by_analogy": true}, {"formula": "La3Al", "space_group": "P6_3/mmc", "share_of_atoms": 0.333, "formation_energy_eV_per_atom": null, "structure_is_from": "the Materials Project"}, {"formula": "LaAl", "space_group": "Cmcm", "share_of_atoms": 0.083, "formation_energy_eV_per_atom": -0.466, "structure_is_from": "the Materials Project"}], "energy_above_that_mixture_meV_per_atom": 47}, "notes_on_the_results": {"notes": ["The hull is built from a list of measured and predicted phases of these elements, in the same method. Most of those were relaxed by a learned potential and then loosely by DFT, which in a few left the potential's cell as it was. Unlike the crystal, the competing phases and elements weren't searched for opposed orders of spins that no one atom holds, which could lower some of them.", "The relaxed crystal is itself among the listed phases, one from Alexandria.", "Each spin is spread over several atoms or lies between them. The spin density's absolute value adds up to 1.08 μB per formula unit, and the moments within atomic spheres, without their signs, to 0.32. The state that counts as parallel spins has a net moment of 0.13 μB per formula unit, though part of that state's own spin density is opposed, so that its absolute value adds up to 1.14. DFT often gives a metal weak moments that the real one lacks, so this one's may not be real."]}, "run_times": {"relaxation_and_ground_state": ["The learned potential PET-MAD, first guess at the structure, which DFT may not use (16 atoms): 9 s on 4 vCPUs (AMD EPYC).", "r²SCAN single point, 8 runs (16 atoms): from 14 s (75 k-points, light settings) to 1.8 min (75 k-points, spin-polarised, light settings) on 4 vCPUs (AMD EPYC), summing to 6.5 min.", "r²SCAN single point, 4 runs (16 atoms, spin-polarised): from 37 s to 56 s (both of those: 75 k-points, light settings) on 16 vCPUs (AMD EPYC), summing to 3.1 min.", "r²SCAN relaxation, 2 runs (16 atoms, 4 steps): 21 s (75 k-points) and 47 s (5×5×5 k-mesh, spin-polarised) on 16 vCPUs (AMD EPYC).", "r²SCAN single point, 12 runs (spin-polarised): from 57 s (16 atoms, 32 k-points, light settings) to 7.3 min (32 atoms, 100 k-points) on 4 vCPUs (Intel Xeon), summing to 37 min.", "r²SCAN single point, 3 runs (32 atoms, 108 k-points, spin-polarised): 4.2 to 10 min each on 16 vCPUs (Intel Xeon), summing to 20 min.", "r²SCAN single point with band energies (32 atoms, 108 k-points, bands at 169 k-points, spin-polarised): 6.5 min on 16 vCPUs (Intel Xeon).", "Together these used 11 vCPU-hours."]}}